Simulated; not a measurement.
{"formula": "LiI", "space_group": "Fm-3m", "property": "relaxed structure and ground state", "method": {"name": "PBE0", "program": "dft", "in_general": "The crystal is relaxed with density functional theory in a plane-wave PAW code, using PBE0, a hybrid functional with a quarter of exact exchange, with spin. DFT starts from a learned potential's guess (PET-MAD or PET-OMat) where that lies near the starting structure, and from the starting structure too where the guess goes far. A few collinear magnetic orders are tried wherever a moment survives, and the relaxation keeps the starting symmetry unless such an order lowers it. All this is at 0 K, for perfectly ordered crystals, without zero-point energy, spin–orbit coupling, a Hubbard U or long-range dispersion forces. Here r²SCAN relaxes each crystal first and searches its magnetic orders. PBE0 then relaxes it again on a coarser k-mesh, and its energy is corrected to the usual mesh by the change that r²SCAN shows between the two. In HSE06, where we tested it, that leaves an error of about 2 meV per atom in an insulator, and up to 20 in a metal. Where both functionals give a crystal no moments and a gap of over 0.15 eV, and r²SCAN shows that the coarser mesh displaces its structure, that is corrected in the same way.", "caveats": ["Spin–orbit coupling, which is left out, may narrow this gap. In our tests on 207 iodides, pooled over methods from PBE and r²SCAN to hybrids and G₀W₀, it took 0.2 eV off the gap in the median, and up to 0.5."]}, "values": {"volume_Å3_per_atom": 26.99, "density_g_per_cm3": 4.12, "formation_energy_eV_per_atom": -1.342, "band_gap_eV": 5.98, "least_direct_gap_eV": 6.0, "magnetic_order": "none"}, "structure": {"cell": {"a": 5.999}, "sites": [["Li", "4a", 0, 0, 0], ["I", "4b", 0.5, 0.5, 0.5]], "relaxed_in": "PBE0", "starting_structure": "a measured one from the Crystallography Open Database", "before_relaxation": {"space_group": "Fm-3m", "cell": {"a": 6}, "sites": [["Li", "4a", 0, 0, 0], ["I", "4b", 0.5, 0.5, 0.5]]}}, "measured": ["Measured at an unlisted temperature: a = 6.000 Å (Wyckoff, Crystal Structures, volume 1, 1963; COD 9008669). The relaxed volume is 0.1% smaller."], "notes_on_the_results": {"notes": ["Relaxed LiI: space group Fm-3m, 2 atoms in the primitive cell, 26.99 Å³ per atom, 4.12 g/cm³", "Neighbours: Li has 6 I at 3.00 Å [LiI₆ octahedron]. I has 6 Li at 3.00 Å.", "Formation energy: −1.342 eV per atom, from bcc Li (space group Im-3m) and solid I₂ (space group Cmce).", "Magnetism: no moments.", "r²SCAN had relaxed the crystal to 27.26 Å³ per atom.", "Band gap (PBE0): 5.98 eV, indirect, from a point near k = (0.17, 0.17, 0) to Γ. At their nearest, the two edges' k-points lie 0.25 Å⁻¹ apart. The least direct gap is 6.00 eV, at Γ. Spin–orbit coupling, which is left out, may narrow this gap. In our tests on 207 iodides, pooled over methods from PBE and r²SCAN to hybrids and G₀W₀, it took 0.2 eV off the gap in the median, and up to 0.5. On this structure r²SCAN's gap is 5.00 eV, from a point near k = (0.17, 0.17, 0) to X, and its least direct gap is 5.18 eV. Here k is in the reciprocal axes of the conventional cell."]}, "run_times": {"this_calculation": ["r²SCAN single point, 4 runs (2 atoms): from 1 s (9×9×9 k-mesh) to 8 s (6×6×6 k-mesh, spin-polarised) on 4 vCPUs (Intel Xeon), summing to 11 s.", "r²SCAN relaxation (2 atoms, 6×6×6 k-mesh, 3 steps): 2 s on 4 vCPUs (Intel Xeon).", "PBE0 relaxation (2 atoms, 4×4×4 k-mesh, 3 steps): 4 s on 16 vCPUs (AMD EPYC).", "r²SCAN single point with band energies, 2 runs (2 atoms, 6×6×6 k-mesh): 1 s (bands at 15 k-points) and 2 s (bands at 47 k-points) on 4 vCPUs (Intel Xeon).", "PBE0 single point with band energies (2 atoms, 5×5×5 k-mesh, bands at 3 k-points): 4 s on 16 vCPUs (AMD EPYC).", "Together these used 3.2 vCPU-minutes."]}}